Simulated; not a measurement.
{"formula": "NbRu5Ga4", "space_group": "P4/mmm", "property": "magnetic moments under pressure", "method": {"name": "r²SCAN, from cells of slightly less and more volume with the shape and atoms relaxed, at 0 K", "program": "dft", "known_error": "In our tests of r²SCAN on three strongly magnetic metals, the net moment's fall with pressure was within 12% of the measured one in two of them, but three times too small in YFe₂, and in 29 crystals whose d ln m/d ln V was 1 or more, another meta-GGA found no magnetic order in half, and typically differed by a factor of two in the rest."}, "caution": "The crystal's structure or ground state is in some doubt; see the notes after the results.", "structure": {"cell": {"a": 3.065, "c": 14.905}, "sites": [["Nb", "1a", 0, 0, 0], ["Ru", "1d", 0.5, 0.5, 0.5], ["Ru", "2h", 0.5, 0.5, 0.1033], ["Ru", "2h", 0.5, 0.5, 0.3008], ["Ga", "2g", 0, 0, 0.2076], ["Ga", "2g", 0, 0, 0.4018]], "relaxed_in": "r²SCAN", "starting_structure": "a calculated one from the Alexandria database"}, "values": {"log_moment_slope_with_log_volume": null, "hydrostatic_bulk_modulus_GPa": 228}, "ground_state": {"method": "r²SCAN", "program": "dft", "energy_above_hull_meV_per_atom": 68, "magnetic_order": "antiferromagnetic", "kind_of_order_is_decided_in_this_method": false}, "notes_on_the_results": {"notes": ["With 2% less and more volume (steps of 0.02 in ln V), and the shape and atoms relaxed, in the same magnetic order, the pressure changes by +4.77 and −4.35 GPa, which is a bulk modulus of 228 GPa. Each 1% of volume changes a by 0.33% and c by 0.35%.", "The moments are too weak for a slope, at 0.043 μB per atom. From the squeezed cell to the stretched one, the integral of the spin density's size is 0.037, 0.043 and 0.047 μB per atom.", "The remaining notes are on the crystal's structure and ground state.", "The magnetic order is undecided, since the lowest states are too close to rank with confidence. Only some starts reach its moments, and DFT often gives such a metal moments that the real one lacks, so this one's may not be real."]}, "run_times": {"this_property": ["r²SCAN relaxation in a fixed cell, 5 runs (20 atoms, 324 k-points, spin-polarised): from 56 s (2 steps) to 1.9 min (4 steps) on 16 vCPUs, summing to 6.7 min."]}}